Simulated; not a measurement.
{"formula": "ZnS", "space_group": "P6_3mc", "property": "point defect", "of": {"defect": "Li on Zn's site", "site": ["Zn", "2b", "1/3", "2/3", 0.2499]}, "method": {"name": "DD-RSH-CAM supercell at one k-point, with the atoms relaxed from where r²SCAN left them after a search in PBEsol, and corrected for its size", "program": "VASP 6.6.1, with our DFT code for the band gap and the permittivities, and pydefect 0.10.1 for the correction", "known_error": "Four deep acceptors' levels were 0.4 to 1.2 eV deeper than measured; those tests had no relaxation in the hybrid."}, "notes": ["This Li has no valence electron left to give once the defect's charge is −1, so at +1 the further holes are on the host's atoms, some of which may have formed a new bond. Only the nearest neighbours are listed, so longer bonds may be left out. An element's sites are numbered in the order in which the structure lists them.", "The remaining notes are on the crystal's structure and ground state.", "The gap in r²SCAN is typically 20 to 30% too narrow, by our tests."], "caution": "Some of these results are doubtful; see the notes after them.", "values": {"host_band_gap_eV": 4.12, "stable_charges": [1, -1], "further_charges_may_be_stable": true, "transition_levels": [{"charges": "+1/-1", "above_valence_band_eV": 0.56, "below_conduction_band_eV": 3.57}]}, "structure": {"cell": {"a": 3.809, "c": 12.466}, "sites": [["Zn", "2a", 0, 0, 0], ["Zn", "2b", "1/3", "2/3", 0.2499], ["S", "2a", 0, 0, 0.1871], ["S", "2b", "1/3", "2/3", 0.4375]], "relaxed_in": "r²SCAN", "starting_structure": "a measured one from the Crystallography Open Database"}, "ground_state": {"method": "r²SCAN", "program": "our DFT code", "energy_above_hull_meV_per_atom": 0, "magnetic_order": "none"}, "notes_on_the_results": {"notes": ["Charges from +1 to −1 were calculated, in a supercell of 56 atoms whose images lie 10.1 Å apart. There, at one mean-value k-point, away from Γ, VASP relaxed 19 defect structures with PBEsol, and then, with r²SCAN, the best at each charge that the defect held. A relaxation stops, often at its first step in the second functional, once it is predicted to gain under 4 meV more in the first or 8 meV in the second, and that gain is counted. One that runs out of steps may have up to 50 meV left. The size correction (after Kumagai and Oba) uses a static permittivity of 8.4 to 8.6 by axis. Each of two sites of Zn had its own search through the charges. The numbers here are for the site Zn2, on which the defect costs least in r²SCAN, to within 0.05 eV, at a charge of 0.", "VASP then relaxed the perfect cell and four of the defect's structures in DD-RSH-CAM, on the same lattice. The perfect cell's atoms hardly moved. The valence-band top is the perfect cell's highest level, moved by r²SCAN's step from its k-point to the true top, and the gap of 4.1 eV is DD-RSH-CAM's by our DFT code. DD-RSH-CAM's share of exact exchange falls from 100% at short range to 18% at long range, which is the inverse of the crystal's electronic permittivity, and is half way between at 0.4 Å.", "With r²SCAN, VASP also ran the states that are stable or nearly so in a larger supercell, of 112 atoms whose images lie 13.2 Å apart, but at a charge of 0, a carrier that was held in the first cell didn't stay localised there. So they all keep the first cell's energies, of which that state's is less sure than usual.", "As the Fermi level rises through the gap, the defect's charge goes from +1 to −1. (+1/−1) lies 0.56 eV above the valence-band top and 3.57 eV below the conduction-band bottom. It takes more than one electron at once, but there the charge 0 lies 0.00 eV higher, so near that a negative U isn't shown.", "Counting from the valence-band top, the study from r²SCAN's energies, in HSE06's gap of 3.4 eV, has (0/−1) at 0.43 eV. That puts (0/−1) 2.97 eV below HSE06's conduction-band bottom. That study's energy at a charge of 0 isn't plain r²SCAN's, whose self-interaction tends to spread a carrier. The trapped hole's energy is taken from its orbital, as calculated in the same structure without that carrier. Not all of that study's levels are settled.", "At a charge of −1, it has 4 S at 2.33 Å, where Zn had 4 S at 2.34 Å. At a charge of +1, it has 4 S at 2.19 to 2.31 Å, where Zn had 4 S at 2.34 Å, and lies 0.5 Å off the site, and 2 S atoms have moved 0.9 Å off their sites.", "The defect's own relaxation in DD-RSH-CAM gained 0.06 eV at +1, 0.06 eV at 0 and 0.03 eV at −1. With self-interaction taken out, the study in r²SCAN traps a hole 0.43 eV from the valence-band top, at a charge of 0. Methods can differ by half an eV or more on such a carrier, even on one structure.", "The following capture's numbers are only for information, and aren't settled, since one of its two states isn't counted as stable. At a charge of 0 the defect can capture an electron from the conduction-band bottom, which frees 3.57 eV. The atoms then move, by 1.3 amu^½ Å in mass-weighted distance, and give 0.25 eV to phonons, so the emission peaks at 3.32 eV. Of that relaxation, 0.12 eV is the correction for the cell's size, mostly for the ions' polarisation beyond it. The motion and its forces are only those within the cell. By the forces that set off that motion, the phonons' mean energy is 39 meV, and so the Huang–Rhys factor is 6.5. That makes the band 0.23 eV wide at half its height in the cold, and 0.29 eV at 300 K. The two states' parabolas cross 10.9 eV up, which is the classical barrier to capture without light. Any error in DD-RSH-CAM's gap passes into these energies. This capture is at the level (0/−1), 0.55 eV above the valence-band top and 3.57 eV below the conduction-band bottom. That isn't among the levels above, since the state at a charge of 0 misses being stable by 0.00 eV where it comes nearest. In that state, with one unpaired electron and 39% of the atoms' spin on two S, it has 4 S at 2.28 to 2.47 Å, where Zn had 4 S at 2.34 Å.", "The levels on the other site are only for information, and are from r²SCAN's energies, counted from HSE06's valence-band top. On Zn1 it costs 0.01 eV more in mid-gap, and has (0/−1) at 0.42 eV.", "No starting structure put a second hole into the first one's distortion, so a state with two may lie lower than any here, which would deepen its level or add one.", "Another form of this crystal is 1 meV per atom lower, so this one may be unstable to a distortion that this supercell can't hold."]}, "run_times": {"this_property": ["Our DFT code, r²SCAN DFPT permittivity and Born charges with their ground state (8 atoms, 147 k-points, further k-points of its own for the field's response): 12 s on 16 vCPUs (AMD EPYC).", "Our DFT code, RPA@r²SCAN dielectric matrix at one q-point with its ground state (8 atoms, 4 k-points, 653 empty bands, 150 eV screening cutoff): 5 s on 16 vCPUs (AMD EPYC).", "Our DFT code, DD-RSH-CAM single point (8 atoms, 72 k-points): 16 s on 16 vCPUs (AMD EPYC).", "Our DFT code, r²SCAN single point (8 atoms, 72 k-points): 7 s on 4 vCPUs (AMD EPYC).", "Our DFT code, HSE06 single point (8 atoms, 72 k-points): 16 s on 16 vCPUs (AMD EPYC).", "Our DFT code, r²SCAN single point with band energies (8 atoms, 192 k-points, bands at 4 k-points): 6 s on 4 vCPUs (AMD EPYC).", "Our DFT code, r²SCAN DFPT Γ-point phonons, permittivity and Born charges with their ground state (8 atoms, 147 k-points, further k-points of its own for the field's response): 23 s on 16 vCPUs (AMD EPYC).", "pydefect, finite-size charge corrections, 32 runs: 2 to 4 s each on 4 vCPUs (AMD EPYC), summing to 79 s.", "Its runs, timed or not, include those on the perfect crystal, and the semilocal search for the defect's structures."]}}